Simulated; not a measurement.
{"formula": "Mg3(BO3)2", "space_group": "Pnnm", "property": "the electronic and static permittivities, Born charges and optical vibrations at Γ", "method": {"name": "a repeat of the dielectric response, starting from the crystal as relaxed in r²SCAN", "program": "VASP 6.6.1", "run_in": "r²SCAN", "the_first_calculation_was_run_in": "r²SCAN", "as_run": ["VASP calculated the response to a field from finite fields, and the vibrations at Γ from displacements in r²SCAN, for the crystal as our DFT code relaxed it."], "by_quantity": ["birefringence: r²SCAN, of the electrons alone, at long wavelengths; in size", "refractive index: r²SCAN, of the electrons alone, at long wavelengths"], "the_first_calculation_in_general": "Perturbation theory gives the electronic permittivity and, except in most magnets, the Born charges. Where it can't take the ground state's functional, another stands in. Harmonic vibrations give the ions' part. Against measurements, r²SCAN's electronic permittivity was typically 5% off (HSE06's 2%), at worst 31% high or 66% low, and the top frequency 3%. Across 120 crystals, r²SCAN's static permittivity was typically 4% off below 20, and 21% above. Our DFT code gives the electrons' response and force constants. A repeat uses VASP. Our own scripts take slopes where runs give only forces or Berry phases, impose symmetry and sum rules, find the modes, and apply Gonze and Lee's formulas.", "caveats": ["VASP's response to a field is on a fixed k-mesh, and unlike our DFT code's has no test of its own error."]}, "notes": ["VASP calculated the response to a field from finite fields, and the vibrations at Γ from displacements in r²SCAN, for the crystal as our DFT code relaxed it.", "VASP's response to a field is on a fixed k-mesh, and unlike our DFT code's has no test of its own error. We set its finite fields up to 2.5 times as strong as those from which VASP warns of tunnelling."], "values": {"electronic_permittivity": 2.71, "static_permittivity": 7.1, "refractive_index": 1.647, "birefringence": 0.018, "lowest_optical_vibration_at_Γ_in_cm⁻¹": 156, "highest_vibration_at_Γ_without_the_longitudinal_shift_in_cm⁻¹": 1313, "highest_vibration_at_Γ_with_the_longitudinal_shift_in_cm⁻¹": 1405}, "structure": {"cell": {"a": 4.499, "b": 5.39, "c": 8.411}, "sites": [["Mg", "2a", 0, 0, 0], ["Mg", "4f", 0, 0.5, 0.1867], ["B", "4g", 0.4539, 0.2555, 0], ["O", "4g", 0.2508, 0.6793, 0], ["O", "8h", 0.2019, 0.7044, 0.3609]], "relaxed_in": "r²SCAN", "starting_structure": "a measured one from the Crystallography Open Database"}, "notes_on_the_results": {"notes": ["Electronic permittivity ε∞, with the ions held: 2.75 along a, 2.69 along b and 2.69 along c, with a mean of 2.71. Well below the gap and above the vibrations, the mean gives a refractive index of 1.647, and the birefringence is 0.018.", "Born charges in e, as means over directions: Mg1 +1.99 (principal values +1.61, +2.11 and +2.26), Mg2 +2.11, B +2.10 (principal values +1.33, +2.32 and +2.64), O1 −1.79 (principal values −2.44, −1.64 and −1.28), O2 −1.71 (principal values −2.25, −1.49 and −1.39).", "Static permittivity, with the ions free and the cell held: 7.36 along a, 6.92 along b and 6.91 along c, with a mean of 7.06. Of the 4.35 that the ions add to the mean, 0.76 comes from the vibration at 368 cm⁻¹ (kinetic energy 54% Mg and 45% O), 0.73 from that at 341 cm⁻¹ (72% Mg and 22% O) and 0.41 from that at 429 cm⁻¹ (50% O and 48% Mg). The lowest vibration that adds 0.1 or more is at 156 cm⁻¹ (59% O, 28% Mg and 13% B), and adds 0.13. The polar vibrations' mean frequency, weighted by what each adds and taken over inverse squares, is 348 cm⁻¹.", "Optical vibrations at Γ, without the longitudinal shift, run from 156 to 1313 cm⁻¹, and number 63. The lowest one's kinetic energy is 59% O, 28% Mg and 13% B, and the highest one's 70% B and 29% O. With the field that a long polar wave brings, the highest frequency in any direction is 1405 cm⁻¹."]}, "run_times": {"this_calculation": ["VASP, r²SCAN finite-field permittivity and Born charges with their ground state (22 atoms, 60 k-points): 24 min on 16 vCPUs (AMD EPYC).", "VASP, r²SCAN forces in one displaced cell for Γ phonons, 19 runs (22 atoms, 48 k-points): 59 s to 2.6 min each on 16 vCPUs, summing to 31 min.", "Together these used 15 vCPU-hours."]}}